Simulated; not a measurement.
{"formula": "Ba6MgPd", "space_group": "Amm2", "property": "relaxed structure and formation energy", "method": {"name": "r²SCAN", "program": "dft", "known_error": "On alloys and other crystals with few anions or none in our tests, it missed measured formation enthalpies by 0.05 eV per atom and volumes by 1.5% on average. Its competing phases and elements may have used any of our builds. Put on one zero, their energies agreed within 0.13 meV per atom in nine of ten, but about one magnetic run in fifty ended in another state."}, "notes": ["The hull is built from a list of measured and predicted phases of these elements, in the same method. Most of those were relaxed by a learned potential and then loosely by DFT, which in a few left the potential's cell as it was.", "In our tests the cohesive energies of 22 transition metals missed by 0.4 eV per atom on average, and a compound carries its elements' errors in proportion.", "The states at the Fermi level are averaged over about 0.1 eV.", "A label such as Ba1 counts that element's sites, in the structure's order.", "The formation energy is relative to bcc Ba, hcp Mg and fcc Pd (ferromagnetic in r²SCAN, unlike the real metal; the moments lower that metal by about 10 meV per Pd atom).", "Our list of phases has no other structure of this formula, so none was compared.", "r²SCAN can give a metal moments that are too large, or that the real one lacks, and can choose the wrong order."], "caution": "Some of these results are doubtful; see the notes after them.", "values": {"formation_energy_eV_per_atom": -0.145, "energy_above_hull_meV_per_atom": 51, "cohesive_energy_eV_per_atom": 2.4, "band_gap_eV": 0.0, "states_at_fermi_level_per_eV_per_atom": 0.58, "unenhanced_sommerfeld_coefficient_mJ_per_K2_per_mol_of_atoms": 1.38, "density_g_per_cm3": 3.78, "volume_Å3_per_atom": 52.48, "magnetic_order": "ferromagnetic", "kind_of_order_is_decided_in_this_method": true, "net_moment_μB_per_formula_unit": 0.21, "dimensions_of_bonding": 3, "is_polar": true, "nearest_neighbours_Å": {"Mg–Pd": 2.69, "Ba–Pd": 3.19, "Ba–Mg": 3.61, "Ba–Ba": 4.02}, "neighbours": {"Ba1": "12 Ba at 4.19 to 5.08 Å", "Ba2": "2 Mg at 4.07 Å, 10 Ba at 4.14 to 4.84 Å and 1 Pd at 4.71 Å", "Ba3": "2 Pd at 3.59 Å, 1 Mg at 3.81 Å and 11 Ba at 4.02 to 5.08 Å", "Ba4": "1 Pd at 3.19 Å, 2 Mg at 3.61 Å and 5 Ba (1 at 4.14, 2 at 4.19 and 2 at 4.25 Å)", "Mg": "2 Pd at 2.69 Å (119° apart) and 8 Ba (4 at 3.61, 2 at 3.81 and 2 at 4.07 Å)", "Pd": "2 Mg at 2.69 Å (119° apart) and 6 Ba (2 at 3.19 and 4 at 3.59 Å)"}, "energy_above_that_mixture_meV_per_atom": 51}, "structure": {"cell": {"a": 4.637, "b": 12.385, "c": 14.62}, "sites": [["Ba", "2a", 0, 0, 0], ["Ba", "2b", 0.5, 0, 0.247], ["Ba", "4d", 0, 0.1621, 0.6972], ["Ba", "4e", 0.5, 0.2222, 0.4586], ["Mg", "2a", 0, 0, 0.4757], ["Pd", "2b", 0.5, 0, 0.5693]], "relaxed_in": "r²SCAN", "before_relaxation": {"source": "a calculated one from the Alexandria database", "space_group": "Amm2", "cell": {"a": 4.54, "b": 12.62, "c": 14.406}, "sites": [["Ba", "2a", 0, 0, 0], ["Ba", "2b", 0.5, 0, 0.2608], ["Ba", "4d", 0, 0.1615, 0.7205], ["Ba", "4e", 0.5, 0.221, 0.4804], ["Mg", "2a", 0, 0, 0.495], ["Pd", "2b", 0.5, 0, 0.5992]]}}, "notes_on_the_results": {"notes": ["DFT reaches this structure both by itself and after a learned potential has taken the relaxation's first steps. No distortion of lower symmetry was looked for, except any that an order of spins or orbitals brings, so the crystal may be unstable against one.", "The crystal's relaxation moved far from the starting structure."]}, "run_times": {"relaxation_and_ground_state": ["The learned potential PET-MAD, first guess at the structure, which DFT may not use (8 atoms): 13 s on 4 vCPUs (AMD EPYC).", "r²SCAN single point, 9 runs (8 atoms): from 22 s (72 k-points, light settings) to 2.1 min (90 k-points, spin-polarised, light settings) on 4 vCPUs (AMD EPYC), summing to 12 min.", "r²SCAN single point, 6 runs (spin-polarised, light settings): from 63 s (16 atoms, 48 k-points) to 3.5 min (32 atoms, 18 k-points) on 16 vCPUs (AMD EPYC), summing to 11 min.", "r²SCAN relaxation, 7 runs: from 17 s (8 atoms, 90 k-points, 6 steps) to 4.0 min (16 atoms, 120 k-points, spin-polarised, 7 steps) on 16 vCPUs (AMD EPYC), summing to 10 min.", "r²SCAN single point with band energies (8 atoms, 216 k-points, bands at 118 k-points, spin-polarised): 64 s on 16 vCPUs (AMD EPYC).", "Together these used 6.6 vCPU-hours."]}}